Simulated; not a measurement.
{"material": "amorphous Hf₅₈Sc₂₃Si₁₄Al₅ oxynitride with 50% N", "nominal_atomic_percent": {"Al": 2.01, "Hf": 23.31, "N": 29.9, "O": 29.9, "Sc": 9.24, "Si": 5.63}, "how_its_cells_were_made": "The learned potential PET-MAD-S 1.6 cooled 6 melts of about 98 atoms (starting temperature 4200 to 4500 K) at 93 to 99 K/ps, with its pressure corrected to DFT's, to 45% of their starting temperature, and then to 300 K in a few ps. VASP, in r²SCAN+rVV10 without spin, then relaxed each glass's atoms and volume at 0 K. Springs kept the hot anions from pairing. So fast a quench leaves more disorder than a real glass has, and the composition may really crystallise or unmix.", "cell": "Number 4 of 6. One cell's values scatter about the glass's.", "atoms_in_the_cell": {"Al": 2, "Hf": 22, "N": 29, "O": 29, "Sc": 9, "Si": 6}, "structure": {"method": "A learned potential's quench, last relaxed in r²SCAN+rVV10 by our DFT code.", "cubic_cell_side_angstrom": 10.617, "positions_angstrom": {"Al": [[7.91, 7.04, 10.31], [7.96, 4.51, 3.33]], "Hf": [[2.58, 7.63, 4.93], [2.66, 3.74, 10.34], [5.07, 8.09, 10.27], [2.55, 5.62, 7.23], [5.46, 4.56, 5.39], [5.56, 1.94, 8.44], [8.69, 8.28, 5.48], [5.83, 4.68, 1.14], [8.6, 2.45, 6.37], [3.67, 0.3, 5.41], [3.34, 2.81, 2.68], [7.65, 2.29, 0.21], [9.11, 0.49, 3.19], [10.31, 8.2, 2.47], [5.56, 7.7, 6.48], [0.16, 3.37, 1.63], [5.51, 5.25, 8.74], [1.36, 0.39, 2.91], [2.97, 8.92, 8.06], [7.76, 9.78, 0.5], [4.28, 9.7, 2.27], [2.92, 0.72, 0.0]], "N": [[4.41, 1.39, 6.81], [1.06, 4.81, 0.38], [3.63, 2.13, 9.33], [6.22, 3.52, 9.96], [3.52, 7.48, 0.96], [2.01, 2.21, 1.22], [10.48, 1.84, 2.97], [7.73, 1.22, 4.65], [9.61, 2.77, 10.42], [1.18, 6.82, 3.63], [4.5, 1.08, 1.9], [2.25, 9.81, 1.4], [6.26, 6.19, 10.48], [3.96, 9.73, 9.67], [10.55, 9.77, 4.11], [7.03, 9.41, 6.37], [3.85, 4.42, 1.32], [6.02, 8.89, 1.53], [4.1, 6.22, 5.51], [4.47, 7.27, 8.3], [7.63, 4.38, 5.22], [9.99, 9.96, 1.32], [2.47, 1.55, 4.22], [7.05, 0.67, 9.79], [1.28, 8.62, 9.59], [1.75, 7.62, 6.75], [9.68, 4.76, 2.79], [9.64, 1.22, 7.87], [0.92, 0.63, 9.8]], "O": [[8.48, 7.7, 1.31], [9.74, 9.16, 6.95], [9.25, 6.43, 9.43], [7.78, 9.37, 3.83], [5.06, 3.24, 3.94], [6.76, 7.24, 4.9], [7.2, 3.29, 2.1], [1.0, 3.04, 8.73], [1.79, 4.14, 3.13], [5.43, 10.52, 4.21], [5.44, 3.79, 7.23], [4.06, 9.0, 6.22], [8.77, 4.18, 7.59], [6.73, 5.99, 7.23], [3.01, 9.36, 3.89], [9.24, 7.05, 3.89], [2.08, 0.05, 6.9], [0.91, 7.43, 1.14], [9.32, 9.46, 9.55], [2.44, 3.8, 6.36], [7.08, 8.49, 9.6], [3.51, 4.89, 8.86], [9.07, 6.67, 6.6], [7.14, 1.5, 7.26], [0.85, 5.72, 8.2], [6.64, 5.62, 2.79], [7.61, 0.81, 1.79], [10.43, 1.97, 5.63], [0.05, 4.93, 5.3]], "Sc": [[10.58, 7.53, 8.15], [2.6, 2.09, 7.57], [7.04, 7.58, 2.85], [8.08, 10.41, 8.11], [2.19, 5.88, 1.85], [6.16, 1.68, 3.07], [10.28, 4.69, 9.37], [1.11, 3.25, 4.84], [0.2, 0.1, 6.26]], "Si": [[10.52, 1.85, 9.19], [8.16, 5.32, 6.59], [6.91, 10.36, 4.96], [10.45, 5.76, 3.95], [2.13, 8.34, 0.49], [0.11, 9.85, 10.29]]}}, "density": {"method": "The volume that VASP's r²SCAN+rVV10 gave after the learned potential's quench.", "known_error": "It was 4% from the measured density (root mean square) in 45 oxide glasses and dense films.", "g_per_cm3": 7.53}, "thermal_conductivity": {"method": "Calculated by the harmonic theory of Allen and Feldman, in r²SCAN+rVV10 without spin, by our plane-wave PAW DFT code. That relaxed the cell's atoms again at its volume, to 0.003 eV/Å, and found its force constants by perturbation theory, at 500 eV and Γ. They were interpolated to 4×4×4 wavevectors, with the long-ranged forces of the Born charges. A mode's diffusivity sums its couplings to the others by the heat flux, and we gave that sum's delta function a Gaussian's standard deviation of 1.3 meV, which is four spacings of the lower half of the modes. The modes have Bose–Einstein statistics, and the structure is frozen at every temperature. Anharmonicity, the long free paths of sound waves, any electrons' heat and a film's interfaces are left out.", "known_error": "It usually reads low, and it failed its check on films. For about 55 bulk oxide glasses at room temperature, it gave a median 0.8 of the measured value, and 0.65 to 1.1 for eight in ten. About a quarter of those were measured as diffusivities, which we multiplied by our own heat capacities. For 19 oxide and nitride films the median was 0.8 too, but that range was 0.5 to 1.6, and it predicted the changes between one laboratory's films no better than assuming none. In–Zn and In–Ga–Zn oxides read 0.45 to 0.75, and no oxide of Hf or Zr could be checked. Other temperatures are nearly unchecked, and the cold values can be much lower still, as Si₃N₄'s was at 100 K.", "at_300_k_w_per_m_k": 0.749, "along_x_y_and_z_at_300_k_w_per_m_k": [0.71, 0.8, 0.736], "by_temperature_w_per_m_k": {"100 K": 0.34, "150 K": 0.483, "200 K": 0.598, "250 K": 0.685, "300 K": 0.749, "400 K": 0.831, "500 K": 0.878, "600 K": 0.906}}, "dielectric_response": {"method": "Perturbation theory in r²SCAN+rVV10 by our DFT code, on a shifted 2×2×2 mesh, with the ions' part from the harmonic modes at Γ. One soft mode can dominate that part in a cell.", "known_error": "These weren't themselves checked against measurements. In 356 oxide cells both constants were a median 2% above those of a method in VASP, whose static constant erred by about 25% against measured oxides. That one was 1.6 to 1.8 times too high for five of nine films with much La or Zr, and only 0.4 to 0.6 of the four highest measured constants, those of Nb₂O₅, SrTa₂O₆, LaLuO₃ and a bismuth borate.", "electronic_dielectric_constant": 5.52, "static_dielectric_constant": 24.4, "mean_born_charges_e": {"Al": 3.11, "Hf": 4.69, "N": -3.1, "O": -2.57, "Sc": 3.85, "Si": 3.39}}, "run_times": ["r²SCAN+rVV10 relaxation, perturbation theory with a field and Allen–Feldman sums in our DFT code (97 atoms): 635 s on 16 vCPUs (AMD EPYC)."]}